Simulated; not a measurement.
{"formula": "Ca2RhPt3", "space_group": "R-3m", "property": "relaxed structure and formation energy", "method": {"name": "r²SCAN", "program": "our DFT code", "known_error": "On alloys and other crystals with few anions or none in our tests, it missed measured formation enthalpies by 0.05 eV per atom and volumes by 1.5% on average. Its competing phases and elements may have used any of our builds. Put on one zero, their energies agreed within 0.13 meV per atom in nine of ten, but about one magnetic run in fifty ended in another state."}, "notes": ["A learned potential took the relaxation's first steps, and DFT finished it. No distortion of lower symmetry was looked for, except any that an order of spins or orbitals brings, so the crystal may be unstable against one.", "The values with spin–orbit coupling rest on a further run, with no atom moved. All the others leave it out. In our tests on six compounds, our DFT code and VASP differed by 0.01 eV per atom on average in the coupling's effect on the formation energy.", "The hull is built from a list of measured and predicted phases of these elements, in the same method. Most of those were relaxed by a learned potential and then loosely by DFT, which in a few left the potential's cell as it was.", "In our tests the cohesive energies of 22 transition metals missed by 0.4 eV per atom on average, and a compound carries its elements' errors in proportion.", "The states at the Fermi level are averaged over about 0.1 eV.", "The formation energy is relative to fcc Ca, fcc Rh and fcc Pt.", "Our list of phases has no other structure of this formula, so none was compared."], "values": {"formation_energy_eV_per_atom": -0.92, "energy_above_hull_meV_per_atom": 0, "cohesive_energy_eV_per_atom": 5.36, "band_gap_eV": 0.0, "states_at_fermi_level_per_eV_per_atom": 0.35, "unenhanced_sommerfeld_coefficient_mJ_per_K2_per_mol_of_atoms": 0.83, "density_g_per_cm3": 11.6, "volume_Å3_per_atom": 18.34, "magnetic_order": "none", "formation_energy_with_spin_orbit_eV_per_atom": -0.902, "band_gap_with_spin_orbit_eV": 0.0, "states_at_fermi_level_with_spin_orbit_per_eV_per_atom": 0.37, "dimensions_of_bonding": 3, "is_polar": false, "nearest_neighbours_Å": {"Rh–Pt": 2.69, "Ca–Pt": 3.14}, "neighbours": {"Ca": "9 Pt (3 at 3.14 and 6 at 3.16 Å), 3 Rh at 3.16 Å and 4 Ca (3 at 3.29 and 1 at 3.30 Å)", "Rh": "6 Pt at 2.69 Å and 6 Ca at 3.16 Å [icosahedron]", "Pt": "2 Rh at 2.69 Å, 4 Pt at 2.69 Å and 6 Ca (2 at 3.14 and 4 at 3.16 Å) [icosahedron]"}, "lowest_mixture_of_other_formulas": [{"formula": "CaPt2", "space_group": "Fd-3m", "share_of_atoms": 0.5, "formation_energy_eV_per_atom": -1.024, "structure_is_from": "the Materials Project"}, {"formula": "CaRhPt", "space_group": "Imma", "share_of_atoms": 0.5, "formation_energy_eV_per_atom": -0.786, "structure_is_from": "Alexandria"}], "energy_above_that_mixture_meV_per_atom": -15}, "structure": {"cell": {"a": 5.386, "c": 13.139}, "sites": [["Ca", "6c", 0, 0, 0.3743], ["Rh", "3a", 0, 0, 0], ["Pt", "9d", 0.5, 0, 0.5]], "relaxed_in": "r²SCAN", "before_relaxation": {"source": "a guess, made by putting other elements into another crystal's structure, and relaxing or resizing it with learned potentials", "space_group": "R-3m", "cell": {"a": 5.4, "c": 13.186}, "sites": [["Ca", "6c", 0, 0, 0.3744], ["Rh", "3a", 0, 0, 0], ["Pt", "9d", 0.5, 0, 0.5]]}}, "notes_on_the_results": {"notes": ["The relaxed crystal is itself among the listed phases, one built by analogy with a form of Ca₂Ni₃Rh.", "No lower state came from starting with parallel or opposed spins."]}, "run_times": {"relaxation_and_ground_state": ["The learned potential PET-MAD, first guess at the structure, which DFT may not use (6 atoms): 8 s on 4 vCPUs (Intel Xeon).", "Our DFT code, r²SCAN single point, 9 runs: from 6 s (6 atoms, 108 k-points, spin-polarised) to 12 s (12 atoms, 200 k-points, spin-polarised, light settings) on 4 vCPUs (AMD EPYC), summing to 72 s.", "Our DFT code, r²SCAN single point, 2 runs (12 atoms, spin-polarised, light settings): 13 s (200 k-points) and 15 s (216 k-points) on 16 vCPUs (AMD EPYC).", "Our DFT code, r²SCAN relaxation (6 atoms, 7×7×7 k-mesh, 5 steps): 10 s on 4 vCPUs (AMD EPYC).", "Our DFT code, r²SCAN relaxation (6 atoms, 9×9×9 k-mesh, 4 steps): 7 s on 16 vCPUs (AMD EPYC).", "Our DFT code, r²SCAN single point with band energies (6 atoms, 432 k-points, bands at 189 k-points): 13 s on 4 vCPUs (AMD EPYC).", "Our DFT code, r²SCAN single point with density of states (6 atoms, 6×6×6 k-mesh, 12×12×12 k-mesh for the density of states): 15 s on 4 vCPUs (AMD EPYC).", "Our DFT code, r²SCAN+SOC single point with density of states (6 atoms, 6×6×6 k-mesh, 12×12×12 k-mesh for the density of states): 17 s on 16 vCPUs (AMD EPYC).", "Together these used 22 vCPU-minutes."]}}